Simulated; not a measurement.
{"formula": "BiZn2SbO6", "space_group": "R3", "property": "piezoelectric response", "method": {"name": "r²SCAN, from the Berry phases and stresses of strained cells, the Born charges and the vibrations at Γ, at 0 K", "program": "dft", "known_error": "In our tests of r²SCAN on three crystals like wurtzite, d₃₃ was 2 to 20% from the measured one, and a soft crystal's coefficients, or those whose electrons' and atoms' parts largely cancel, can be much further off."}, "notes": ["The coefficients are the independent ones of one domain, in Voigt's notation, with x along a and y in the plane of a and b. e is for a held strain, and d for a free crystal. Both change sign in the inverted crystal.", "The values leave out spin–orbit coupling.", "The remaining notes are on the crystal's structure and ground state.", "With spin–orbit coupling a gap in r²SCAN is usually too narrow, so it needn't be nearer the real one than the gap without."], "structure": {"cell": {"a": 5.329, "c": 16.085}, "sites": [["Bi", "3a", 0, 0, 0], ["Zn", "3a", 0, 0, 0.2034], ["Zn", "3a", 0, 0, 0.79], ["Sb", "3a", 0, 0, 0.5177], ["O", "9b", 0.0012, 0.6907, 0.5876], ["O", "9b", 0.0294, 0.3424, 0.1171]], "relaxed_in": "r²SCAN", "starting_structure": "a calculated one from the Alexandria database"}, "values": {"largest_longitudinal_e_C_per_m2": 2.16, "largest_longitudinal_d_pC_per_N": 26.2, "largest_shear_d_pC_per_N": 22.4, "size_of_hydrostatic_d_pC_per_N": 18.8, "largest_longitudinal_g_mV_m_per_N": 50.2, "largest_thickness_coupling_k2_percent": 8.7, "largest_shear_thickness_coupling_k2_percent": 6.3, "largest_clamped_film_e31f_C_per_m2": 0.98, "largest_harvesting_figure_GPa": 1.9, "e_C_per_m2": {"e11": -0.02, "e14": 0.04, "e15": -0.47, "e22": -0.09, "e31": -0.64, "e33": -2.16}, "d_pC_per_N": {"d11": 1.4, "d14": 1.6, "d15": -10.8, "d22": -0.6, "d31": 3.7, "d33": -26.2}, "elastic_constants_GPa": {"C11": 256, "C12": 122, "C13": 78.0, "C33": 105, "C44": 47.7, "C14": -3.9, "C15": 18.5}}, "ground_state": {"method": "r²SCAN", "program": "dft", "energy_above_hull_meV_per_atom": 60, "magnetic_order": "none"}, "notes_on_the_results": {"notes": ["The longitudinal e is largest in size along c, at −2.16 C/m². Of that, −0.19 comes from the electrons with the atoms held, and −1.97 from the atoms' shifts, to which the vibration at 105 cm⁻¹ (60% Zn, 16% Sb and 15% Bi, by kinetic energy) gives −1.74.", "A plate's most nearly longitudinal thickness vibration has a coupling k² of up to 8.7%, with the plate's normal along c. Along it, the static permittivity with the cell held is 53.1, and the stiffness against stretching is 105 GPa. A shear thickness vibration's k² is up to 6.3%, with the normal along (x, y, z) = (−0.29, 0.59, 0.75). Its motion is along (x, y, z) = (0.27, −0.45, 0.85), with an e of 0.91 C/m² in size and a stiffness at zero field of 38.2 GPa. The static permittivity along that normal is 36.4.", "In a film that its substrate holds in the plane, the transverse coefficient e₃₁,f, which is the charge on its faces for a stretch in the plane, is up to 0.98 C/m² in size, with the film's normal along (x, y, z) = (0.06, 0.00, 1.00). With that normal, e₃₁,f is +0.98 C/m² for a stretch along (x, y, z) = (0.24, 0.97, −0.01), against +0.94 for one across that. Of the +0.98, +0.26 comes from the electrons with the atoms held, and +0.72 from the atoms' shifts, to which the vibration at 105 cm⁻¹ (60% Zn, 16% Sb and 15% Bi, by kinetic energy) gives +1.09. The harvesting figure e₃₁,f²/ε is up to 1.9 GPa, with the normal along (x, y, z) = (0.07, 0.00, 1.00), where the film's relative permittivity is 58.0.", "In size, the largest longitudinal d is 26.2 pC/N, along c. The largest voltage coefficient g of a plate with electrodes on its faces, which is d over the free crystal's permittivity, both along its normal, is 50.2 mV m/N, along c. The largest shear coefficient of any cut is 22.4 pC/N in size, with the field along (x, y, z) = (−0.40, 0.54, 0.75), and the shear in a plane that contains the field. The hydrostatic coefficient, which is the polarisation that an equal pressure on all sides gives, is 18.8 pC/N in size. For a field along the polar axis, in whichever sense gives the larger result, the least of the three principal strain coefficients is −3.7 pC/N.", "The remaining notes are on the crystal's structure and ground state.", "Without spin–orbit coupling, a wide gap in r²SCAN of an oxide of Bi is typically within about 10% of the measured edge of absorption."]}, "run_times": {"this_property": ["r²SCAN DFPT Γ-point phonons, permittivity and Born charges with their ground state (10 atoms, 81 k-points, further k-points of its own for the field's response): 14 s on 16 vCPUs (AMD EPYC).", "r²SCAN DFPT Γ-point phonons with their ground state (10 atoms, 320 k-points): 25 s on 16 vCPUs (AMD EPYC).", "r²SCAN single point with Berry-phase polarisation, 5 runs (10 atoms, 5×5×5 k-mesh): 7 to 12 s each on 4 vCPUs (AMD EPYC), summing to 55 s.", "Together these used 14 vCPU-minutes."]}}